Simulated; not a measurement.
{"material": "amorphous Hf₀.₈P₀.₂O₂.₁ on monolayer WSe₂", "family": "amorphous insulators on monolayer channels", "design": {"channel": "WSe2", "host": "Hf", "guest": "P", "share": 0.2, "nitrogen": 0}, "what": "one cell of amorphous Hf₀.₈P₀.₂O₂.₁", "formula": "Hf24O63P6", "method": "Quenched from the melt with the learned potential PET-MAD, which also gave the vibrations, and relaxed with its cell in r²SCAN (our DFT code). The gap with vibrations is from one snapshot, so its difference from the gap at rest is noisy. A gap is at Γ. It passes over one filled level for every 20 anions, and up to as many empty ones that are spread over fewer than ten atoms. The optical permittivity is from r²SCAN in VASP.", "check_against_measurements": {"summary": "This method failed its check, against 20 barriers for holes by photoemission on MoS₂ and WS₂ of one or more layers. A change of insulator was 1.31 eV off (root mean square), where 0.5 was allowed and predicting no change gives 1.28. The values were 1.0 eV off, and the worst, one each of TiO₂ and ZnO, 2.5 eV. Three changes of channel on silica were 0.95 eV off, against 0.57. Six conduction edges by internal photoemission were from 0.4 eV too low to 1.4 eV too high. These figures are from before hydrogen was tethered to the anions in the melt. The channel's gap, which the barrier for electrons subtracts, is unchecked, as are the density, the permittivity and the bonds.", "properties": {}}, "caveats": ["By our own rule, a cell is partly crystallised if its cations' strongest Bragg peak is over half a perfect crystal's. Glassy ones have 0.15 to 0.4 of it, and some lie between.", "The hybrid's gaps of these glasses can miss those of real films by about 2 eV either way. Silica's is 9.9 eV against a measured 8.9 (Afanas'ev and Stesmans, 2000)."], "quench_ps": 13.8, "partly_crystallised": false, "density_g_cm3": 6.877, "optical_permittivity_zz": 3.48, "gap_ev": {"r2scan": 5.021, "hse06": 6.001, "dielectric_dependent_pbe0": 7.144, "dielectric_dependent_pbe0_with_vibrations": 6.968}, "cations": {"Hf": {"anions_around": 6.125, "median_bond_angstrom": 2.104}, "P": {"anions_around": 4.0, "median_bond_angstrom": 1.534}}, "largest_force_left_ev_angstrom": 0.055, "structure_from_learned_potential": {"lattice_angstrom": [[11.006, 0.0, 0.0], [0.0, 11.006, 0.0], [0.0, 0.0, 11.006]], "sites_fractional": [["O", 0.0397, 0.8126, 0.623], ["O", 0.159, 0.0832, 0.2241], ["O", 0.3814, 0.095, 0.7202], ["Hf", 0.4101, 0.639, 0.5719], ["Hf", 0.0317, 0.7573, 0.9733], ["Hf", 0.678, 0.5701, 0.8254], ["O", 0.1207, 0.8161, 0.3302], ["O", 0.5451, 0.6117, 0.6962], ["Hf", 0.1373, 0.7307, 0.4834], ["O", 0.7769, 0.7795, 0.2962], ["O", 0.8406, 0.1594, 0.8521], ["P", 0.4797, 0.2809, 0.2873], ["Hf", 0.1567, 0.5256, 0.7925], ["Hf", 0.3337, 0.5086, 0.3044], ["O", 0.4825, 0.0045, 0.9038], ["O", 0.1447, 0.2365, 0.7136], ["O", 0.0628, 0.2932, 0.407], ["Hf", 0.8552, 0.535, 0.6166], ["O", 0.0067, 0.5969, 0.495], ["O", 0.2598, 0.5983, 0.4459], ["Hf", 0.9057, 0.0213, 0.9684], ["O", 0.5489, 0.3802, 0.2209], ["O", 0.7328, 0.5472, 0.9938], ["O", 0.0712, 0.2864, 0.1449], ["O", 0.4104, 0.7293, 0.9684], ["O", 0.1988, 0.7443, 0.0687], ["O", 0.0738, 0.9305, 0.0354], ["Hf", 0.977, 0.1652, 0.263], ["O", 0.0519, 0.1357, 0.9071], ["O", 0.8248, 0.2566, 0.2542], ["O", 0.8824, 0.8028, 0.0739], ["O", 0.7315, 0.1683, 0.5168], ["O", 0.8052, 0.6654, 0.7392], ["O", 0.99, 0.5966, 0.0513], ["O", 0.7274, 0.9679, 0.995], ["Hf", 0.663, 0.7836, 0.6564], ["Hf", 0.2149, 0.1113, 0.8219], ["Hf", 0.7473, 0.9176, 0.1848], ["O", 0.2235, 0.0585, 0.5369], ["O", 0.5298, 0.0674, 0.5013], ["O", 0.6586, 0.7621, 0.1017], ["P", 0.3139, 0.6635, 0.0399], ["O", 0.3626, 0.621, 0.1625], ["Hf", 0.9832, 0.2827, 0.8011], ["P", 0.0376, 0.909, 0.7209], ["O", 0.9529, 0.8821, 0.8337], ["O", 0.892, 0.485, 0.2312], ["O", 0.3495, 0.9024, 0.1466], ["O", 0.4943, 0.7827, 0.2839], ["O", 0.9213, 0.235, 0.6354], ["O", 0.2825, 0.3911, 0.1507], ["Hf", 0.7871, 0.104, 0.6809], ["Hf", 0.2538, 0.2142, 0.1329], ["O", 0.1391, 0.5213, 0.2681], ["O", 0.0942, 0.6841, 0.8229], ["O", 0.9795, 0.0698, 0.4127], ["O", 0.7539, 0.4366, 0.7317], ["O", 0.8931, 0.0412, 0.1523], ["O", 0.2914, 0.5505, 0.6826], ["O", 0.7592, 0.9327, 0.6479], ["O", 0.8252, 0.4328, 0.4575], ["Hf", 0.1083, 0.4569, 0.0908], ["O", 0.5347, 0.7829, 0.5192], ["O", 0.6825, 0.565, 0.2563], ["Hf", 0.0684, 0.1574, 0.5378], ["O", 0.4221, 0.1823, 0.2109], ["O", 0.0906, 0.3929, 0.9155], ["O", 0.006, 0.4597, 0.7067], ["O", 0.3875, 0.9667, 0.3529], ["O", 0.5554, 0.966, 0.1716], ["O", 0.2969, 0.7986, 0.5606], ["P", 0.4507, 0.9063, 0.2444], ["O", 0.5951, 0.2302, 0.3614], ["Hf", 0.8049, 0.637, 0.1296], ["O", 0.3844, 0.3362, 0.3719], ["P", 0.6407, 0.1083, 0.4334], ["O", 0.9856, 0.0275, 0.6678], ["O", 0.5039, 0.9197, 0.6931], ["O", 0.6337, 0.7665, 0.8433], ["O", 0.2916, 0.17, 0.9693], ["Hf", 0.7317, 0.3959, 0.3049], ["Hf", 0.1716, 0.9077, 0.1863], ["P", 0.5011, 0.0378, 0.7711], ["Hf", 0.5694, 0.8537, 0.9792], ["O", 0.611, 0.1181, 0.7494], ["Hf", 0.3758, 0.9659, 0.5414], ["O", 0.6976, 0.0209, 0.3458], ["O", 0.7383, 0.663, 0.5244], ["O", 0.2527, 0.5548, 0.9725], ["O", 0.4847, 0.5652, 0.4162], ["Hf", 0.6316, 0.693, 0.3776], ["O", 0.1649, 0.9368, 0.7738], ["Hf", 0.002, 0.4616, 0.3737]]}, "structure_after_r2scan": {"lattice_angstrom": [[10.595, 0.079, 0.121], [0.079, 11.249, 0.063], [0.121, 0.063, 11.099]], "sites_fractional": [["O", 0.0392, 0.8187, 0.6222], ["O", 0.16, 0.0807, 0.2164], ["O", 0.3802, 0.0975, 0.7058], ["Hf", 0.4049, 0.6393, 0.5707], ["Hf", 0.0413, 0.7617, 0.9727], ["Hf", 0.6662, 0.5812, 0.8303], ["O", 0.113, 0.8162, 0.3223], ["O", 0.537, 0.6295, 0.7008], ["Hf", 0.1288, 0.7328, 0.4765], ["O", 0.7798, 0.7799, 0.2925], ["O", 0.8404, 0.1523, 0.8514], ["P", 0.4722, 0.2815, 0.2984], ["Hf", 0.1529, 0.5242, 0.7986], ["Hf", 0.3407, 0.5069, 0.3026], ["O", 0.4526, 0.9922, 0.8904], ["O", 0.1505, 0.2281, 0.7217], ["O", 0.0705, 0.2986, 0.4109], ["Hf", 0.849, 0.5306, 0.6212], ["O", 0.0069, 0.5941, 0.4987], ["O", 0.2615, 0.6061, 0.4378], ["Hf", 0.9076, 0.019, 0.969], ["O", 0.5359, 0.3868, 0.2339], ["O", 0.7283, 0.56, 0.9956], ["O", 0.0672, 0.2848, 0.1495], ["O", 0.4211, 0.7134, 0.9609], ["O", 0.2082, 0.7397, 0.0723], ["O", 0.0893, 0.9293, 0.0331], ["Hf", 0.9733, 0.1617, 0.2638], ["O", 0.0552, 0.134, 0.9167], ["O", 0.8224, 0.2629, 0.2508], ["O", 0.8841, 0.8138, 0.0674], ["O", 0.7174, 0.1641, 0.5274], ["O", 0.8034, 0.6631, 0.7384], ["O", 0.9902, 0.6068, 0.0526], ["O", 0.717, 0.9749, 0.0021], ["Hf", 0.6647, 0.786, 0.6535], ["Hf", 0.2238, 0.1055, 0.8318], ["Hf", 0.7508, 0.9206, 0.1864], ["O", 0.2247, 0.0573, 0.5279], ["O", 0.5281, 0.0466, 0.4672], ["O", 0.653, 0.7716, 0.1033], ["P", 0.3213, 0.6534, 0.0384], ["O", 0.3767, 0.6099, 0.157], ["Hf", 0.9851, 0.2781, 0.8062], ["P", 0.0433, 0.9116, 0.7191], ["O", 0.9566, 0.886, 0.8342], ["O", 0.9046, 0.4816, 0.2268], ["O", 0.3725, 0.8943, 0.1291], ["O", 0.4906, 0.7735, 0.2867], ["O", 0.9194, 0.2375, 0.6404], ["O", 0.2809, 0.3894, 0.1509], ["Hf", 0.7917, 0.0977, 0.6812], ["Hf", 0.2534, 0.2181, 0.1301], ["O", 0.1438, 0.523, 0.2684], ["O", 0.0927, 0.682, 0.8221], ["O", 0.978, 0.0823, 0.421], ["O", 0.7334, 0.446, 0.7356], ["O", 0.8976, 0.043, 0.1499], ["O", 0.2867, 0.545, 0.6794], ["O", 0.7636, 0.9313, 0.6414], ["O", 0.821, 0.4353, 0.4559], ["Hf", 0.0952, 0.456, 0.0988], ["O", 0.5332, 0.7832, 0.515], ["O", 0.6862, 0.568, 0.2534], ["Hf", 0.0735, 0.1661, 0.5391], ["O", 0.4201, 0.1849, 0.2214], ["O", 0.0798, 0.3935, 0.9236], ["O", 0.0022, 0.4547, 0.7122], ["O", 0.3523, 0.9435, 0.3401], ["O", 0.5615, 0.9722, 0.2101], ["O", 0.2886, 0.7953, 0.5581], ["P", 0.4503, 0.8958, 0.247], ["O", 0.5946, 0.2326, 0.3655], ["Hf", 0.8041, 0.6461, 0.1259], ["O", 0.3719, 0.3347, 0.3831], ["P", 0.6471, 0.1079, 0.4268], ["O", 0.9907, 0.0305, 0.6695], ["O", 0.5018, 0.9188, 0.6824], ["O", 0.6374, 0.7802, 0.8424], ["O", 0.3018, 0.1813, 0.9674], ["Hf", 0.7309, 0.4011, 0.3041], ["Hf", 0.1847, 0.908, 0.1858], ["P", 0.4931, 0.031, 0.7626], ["Hf", 0.5639, 0.858, 0.9784], ["O", 0.6112, 0.1036, 0.7581], ["Hf", 0.3722, 0.9555, 0.5327], ["O", 0.7323, 0.0407, 0.3413], ["O", 0.7428, 0.6642, 0.525], ["O", 0.2528, 0.5509, 0.9744], ["O", 0.4937, 0.5601, 0.4228], ["Hf", 0.6356, 0.6899, 0.3802], ["O", 0.1752, 0.9355, 0.7689], ["Hf", 0.0065, 0.4621, 0.3783]]}, "run_times": ["r²SCAN and HSE06 on the channel in our DFT code, 2 runs (3 to 12 atoms): 24 to 45 s each on 16 vCPUs (AMD EPYC, Intel Xeon).", "melt, quench and vibrations of the glass with PET-MAD, 6 runs (93 atoms): 1,009 to 1,897 s each on 4 vCPUs (AMD EPYC, Intel Xeon).", "r²SCAN relaxation of the glass in our DFT code, 6 runs (93 atoms): 113 to 845 s each on 16 vCPUs (AMD EPYC).", "levels of the glass in our DFT code, once with HSE06 and twice with dielectric-dependent PBE0, 6 runs (93 atoms): 370 to 1,429 s each on 16 vCPUs (AMD EPYC, Intel Xeon).", "melt and quench of the film with PET-MAD, 16 runs (136 atoms): 2,160 to 2,617 s each on 4 vCPUs (AMD EPYC).", "relaxation of the sheet on the film with PET-MAD and D3, 16 runs (172 atoms): 290 to 881 s each on 4 vCPUs (AMD EPYC, Intel Xeon).", "r²SCAN+rVV10 relaxation of the stack in our DFT code, 16 runs (172 atoms): 101 to 336 s each on 16 vCPUs (AMD EPYC, Intel Xeon)."]}